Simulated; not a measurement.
{"formula": "Ni2RhPt", "space_group": "P4/mmm", "property": "Bader charges", "method": {"name": "r²SCAN, with Bader's analysis of the density", "program": "our DFT code", "known_error": "In our tests on over 100 crystals, our DFT code's and VASP's mean charges of an element differed by 0.01 e in the median, and by about 0.3 e at most, in perchlorates, where our DFT code's match a calculation with all the electrons."}, "notes": ["A Bader charge is not an oxidation state: in a salt it's usually smaller, and in an alloy it also counts how the atoms share the space.", "Our own script averages the atoms' charges, and gives any maximum of the density on a bond between two like atoms of a non-metal or metalloid to those atoms.", "Electrons between the atoms, as in an electride, count as an atom's unless the density has a maximum there.", "The values leave out spin–orbit coupling.", "The remaining notes are on the crystal's structure and ground state.", "The magnetic orders were compared without spin–orbit coupling, which is strong on Rh, and can change which is lowest.", "r²SCAN can give a metal moments that are too large, or that the real one lacks, and can choose the wrong order."], "values": {"mean_charges_e": {"Ni": 0.31, "Rh": -0.2, "Pt": -0.42}, "mean_basin_volumes_Å3": {"Ni": 10.2, "Rh": 14.6, "Pt": 16.2}}, "structure": {"cell": {"a": 2.665, "c": 7.206}, "sites": [["Ni", "2g", 0, 0, 0.2449], ["Rh", "1c", 0.5, 0.5, 0], ["Pt", "1d", 0.5, 0.5, 0.5]], "relaxed_in": "r²SCAN", "starting_structure": "a calculated one from the Alexandria database"}, "ground_state": {"method": "r²SCAN", "program": "our DFT code", "energy_above_hull_meV_per_atom": 32, "magnetic_order": "ferromagnetic"}, "run_times": {"this_property": ["Our DFT code, r²SCAN single point with Bader charges (4 atoms, 4,056 k-points, spin-polarised): 1.9 min on 4 vCPUs (Intel Xeon)."]}}